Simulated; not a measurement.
{"formula": "Ti6BiN", "space_group": "R-3m", "property": "optical response and colour of a metal", "method": {"name": "r²SCAN", "program": "dft", "known_error": "In our tests on 21 metals, its reflectance near 633 nm missed the measured one by 4 percentage points in the median, but by 19 to 28 in copper, TiN and AuAl₂, and in an earlier test by 38 in VN."}, "notes": ["The spectrum is that of independent particles, without local fields or spin–orbit coupling. The free electrons' damping isn't calculated, but taken as 0.1 eV. The transitions between bands are smeared by 0.1 eV, and their lifetimes, which would smooth peaks and dips, are left out.", "A reflectance is a flat surface's at normal incidence, and the colour is that of its mirror reflection in daylight. They and ε are means over polarisations. The film is free-standing and has that mean ε, and the sunlight is AM1.5G. The sphere is far smaller than the wavelength, and a value for a range is a mean over photon energy.", "The lowest plasmon is taken as the first energy at which ε₁ rises through zero with an ε₂ under 2, or under 5 if that zero is sharp. The strongest peak of energy loss can lie far higher. Over 8 eV ε₁ often grazes zero, so the plasmon can be many eV wide, and another zero could have counted. Its energy hasn't been tested against measurement."], "values": {"unscreened_plasma_energy_of_free_electrons_eV": 2.55, "least_unscreened_plasma_energy_over_polarisations_eV": 2.23, "polarisation_of_plasmon_and_onset": "along c", "lowest_plasmon_eV": 16.01, "interband_onset_eV": null, "reflectance_percent": {"450 nm": 56, "550 nm": 60, "633 nm": 58, "650 nm": 57}, "permittivity_at_633_nm": {"ε1": 4.8, "ε2": 30}, "interband_ε2": {"0.5 eV": 48, "0.75 eV": 33, "1 eV": 27, "1.25 eV": 27, "1.5 eV": 27, "2 eV": 30, "3 eV": 11, "5 eV": 8.6}, "colour_CIELAB": {"L*": 82, "a*": -3, "b*": 4, "C*": 5}, "sunlight_absorbed_by_an_opaque_piece_percent": 44, "daylight_through_a_10_nm_film_percent": 17, "width_of_hyperbolic_range_eV": 0.0, "absorption_of_a_small_sphere_in_water_um2_per_um3": {"400 to 700 nm": 15, "700 to 1350 nm": 4.1}, "mean_interband_ε2_from_800_to_2500_nm": 31}, "structure": {"cell": {"a": 8.053, "c": 7.013}, "sites": [["Ti", "18h", 0.1269, 0.8731, 0.6489], ["Bi", "3a", 0, 0, 0], ["N", "3b", 0, 0, 0.5]], "relaxed_in": "r²SCAN", "starting_structure": "a calculated one from the Alexandria database"}, "ground_state": {"method": "r²SCAN", "program": "dft", "energy_above_hull_meV_per_atom": 74, "magnetic_order": "none"}, "notes_on_the_results": {"notes": ["The free electrons' plasma energy is 2.55 eV (2.2 across c and 3.1 along c). The plasmon is given for light polarised along c, where the crystal conducts best. That polarisation's ε₁ first rises through zero at 0.75 eV, but with an ε₂ of 31 that is too damped to count as a plasmon. The lowest zero that is sharp, or has little loss, is the plasmon at 16.01 eV.", "Up to 8 eV, the mean ε₂ of the transitions between bands has a local peak of 8.7 at 6.5 eV. For light polarised along c, the ε₂ of the transitions between bands is already over 1 at 0.3 eV, the lowest energy that is looked at, so no onset is given. A clear window, in which it stays under 1 just above the plasmon, is looked for only where the plasmon lies under 5 eV.", "At 633 nm, depending on the polarisation, it reflects 55% across c and 63% along c, a contrast of 7 points by the unrounded values.", "The absorption of a small sphere of it in water has no strong, clear peak between 0.5 and 5 eV, but rises to 61 μm² per μm³ by 5 eV. The sphere's plasmon needs ε₁ near −3.5 and a small ε₂.", "From 4.26 eV to 4.78 eV, ε₁ is negative for one polarisation and positive for another, and that is the widest of several such stretches. But to count as hyperbolic it has to be larger in size than ε₂ in both, and no such range is 0.05 eV wide. Within that stretch it comes nearest at 4.44 eV, where ε is 1.3 + 8.8i across c and −2.3 + 11i along c."]}, "run_times": {"this_property": ["r²SCAN single point with independent-particle optics (8 atoms, 540 k-points, 118 bands, k·p interpolation between the k-points): 59 s on 4 vCPUs (AMD EPYC)."]}}